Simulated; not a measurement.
{"formula": "ZnGa2Te4", "space_group": "I-42m", "property": "effective masses", "method": {"name": "r²SCAN+rVV10 without spin–orbit coupling or phonons, as the bare bands' conductivity masses, averaged over each edge's carriers at 300 K", "program": "The DFT code and BoltzTraP2 26.3.1", "known_error": "In our tests against HSE06 with spin–orbit coupling, r²SCAN's mean masses were 8% off for the electrons of 12 semiconductors and 13% off for the holes of nine, which were mostly too light."}, "notes": ["A carrier's mass is the harmonic mean over directions.", "The distance to the next band is the least at one k-point, among the states within 0.1 eV of the edge.", "Spin–orbit coupling on its heavy atoms can change the masses markedly.", "Spin–orbit coupling splits a degenerate valence top, and can make the holes' density-of-states mass lighter.", "Coordinates of k are in the reciprocal axes of the conventional cell.", "The remaining notes are on the crystal's structure and ground state.", "Without spin–orbit coupling, a narrow gap in r²SCAN+rVV10 of a compound of Sb, Te, Hg or Tl can be too wide as well as too narrow.", "With spin–orbit coupling a gap in r²SCAN+rVV10 is usually too narrow, so it needn't be nearer the real one than the gap without."], "caution": "Some of these results are doubtful; see the notes after them.", "values": {"electron_mass_mₑ": 0.27, "electron_masses_by_direction_mₑ": {"in the ab plane": 0.3, "along c": 0.23}, "electron_density_of_states_mass_mₑ": 0.44, "effective_density_of_conduction_states_at_300_K_per_cm3": 7.3e+18, "conduction_bottom_at": "zone-boundary point k = (0, 0, 1)", "distance_to_the_next_conduction_band_eV": 0.95, "hole_mass_mₑ": 0.41, "hole_masses_by_direction_mₑ": {"in the ab plane": 0.37, "along c": 0.52}, "hole_density_of_states_mass_mₑ": 1.2, "effective_density_of_valence_states_at_300_K_per_cm3": 3.1e+19, "valence_top_at": "Γ", "distance_to_the_next_valence_band_eV": 0.0}, "structure": {"cell": {"a": 5.905, "c": 12.02}, "sites": [["Zn", "2a", 0, 0, 0], ["Ga", "4d", 0, 0.5, 0.25], ["Te", "8i", 0.232, 0.232, 0.3836]], "relaxed_in": "r²SCAN+rVV10", "starting_structure": "a calculated one from the Alexandria database"}, "ground_state": {"method": "r²SCAN+rVV10", "program": "dft", "energy_above_hull_meV_per_atom": 7, "magnetic_order": "none"}, "notes_on_the_results": {"notes": ["Two bands meet at the valence top, to within 5 meV.", "HSE06 puts the conduction bottom at zone-boundary point k = (0.5, 0.5, 0), so the electrons' masses may differ from these.", "The remaining notes are on the crystal's structure and ground state.", "The crystal lies 7 meV per atom above another structure of this formula, one from the Materials Project in space group I-4."]}, "run_times": {"this_property": ["r²SCAN+rVV10 single point with band energies (7 atoms, 147 k-points, bands at 30 k-points): 10 s on 4 vCPUs (AMD EPYC).", "r²SCAN+rVV10 single point with band energies, 5 runs (7 atoms, 147 k-points): from 8 s (bands at 249 k-points) to 16 s (bands at 247 k-points) on 16 vCPUs (AMD EPYC), summing to 57 s.", "BoltzTraP2, band interpolation and Boltzmann transport (7 atoms, 4 bands, 643 irreducible k-points): 17 s on 4 vCPUs (AMD EPYC).", "Together these used 17 vCPU-minutes."]}}